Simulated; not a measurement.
{"formula": "LaGa4", "space_group": "Imma", "property": "Bader charges", "method": {"name": "r²SCAN, with Bader's analysis of the density", "program": "our DFT code", "known_error": "In our tests on over 100 crystals, our DFT code's and VASP's mean charges of an element differed by 0.01 e in the median, and by about 0.3 e at most, in perchlorates, where our DFT code's match a calculation with all the electrons."}, "notes": ["Sites are numbered by element in the order of the structure's list, and are given only where an element's atoms differ by 0.05 e or more.", "A Bader charge is not an oxidation state: in a salt it's usually smaller, and in an alloy it also counts how the atoms share the space.", "Our own script averages the atoms' charges, and gives any maximum of the density on a bond between two like atoms of a non-metal or metalloid to those atoms.", "Electrons between the atoms, as in an electride, count as an atom's unless the density has a maximum there."], "caution": "The crystal's structure or ground state is in some doubt; see the notes after the results.", "values": {"mean_charges_e": {"La": 1.33, "Ga": -0.33}, "charges_of_unlike_sites_e": {"Ga1": -0.36, "Ga2": -0.25, "Ga3": -0.36}, "mean_basin_volumes_Å3": {"La": 22.6, "Ga": 20.1}}, "structure": {"cell": {"a": 4.475, "b": 6.673, "c": 13.809}, "sites": [["La", "4e", 0, 0.25, 0.3827], ["Ga", "4a", 0, 0, 0], ["Ga", "4e", 0, 0.25, 0.6097], ["Ga", "8h", 0, 0.054, 0.8027]], "relaxed_in": "r²SCAN", "starting_structure": "a calculated one from the Alexandria database"}, "ground_state": {"method": "r²SCAN", "program": "our DFT code", "energy_above_hull_meV_per_atom": 82, "magnetic_order": "none"}, "notes_on_the_results": {"notes": ["The remaining notes are on the crystal's structure and ground state.", "Another structure of this formula, one built by analogy with a form of LaAl₄, in space group I4/mmm, lies 82 meV per atom below the crystal."]}, "run_times": {"this_property": ["Our DFT code, r²SCAN single point with Bader charges (10 atoms, 432 k-points): 24 s on 4 vCPUs (AMD EPYC)."]}}